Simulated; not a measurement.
{"formula": "CaIr3Si2", "space_group": "Imma", "property": "electric field gradients and quadrupole couplings", "method": {"name": "r²SCAN", "program": "dft", "known_error": "These runs use's own PAW data, which differ from the ground state's."}, "notes": ["The gradients are for atoms at rest. Vzz is the tensor's principal value of largest size. A coupling is the size of eQVzz/h, for the isotope's tabulated quadrupole moment Q (Stone, IAEA, INDC(NDS)-0833, 2021). A site's number counts its element's sites in the structure's order.", "Spin–orbit coupling is left out, which can move the gradients at and beside Ir. In our tests it moved some heavy elements' by next to nothing, and Bi's in Bi₂Se₃ by over half."], "caution": "Some of these results are doubtful; see the notes after them.", "values": {"sites": {"Ca": {"Vzz_1e21_V_per_m2": 1.76, "asymmetry": 0.39, "isotope": "43Ca", "quadrupole_coupling_size_MHz": 1.74, "highest_NQR_line_MHz": 0.367}, "Ir1": {"Vzz_1e21_V_per_m2": 13.0, "asymmetry": 0.42, "Vzz_axis": "at 43° to its shortest bond (to Si)", "isotope": "191Ir", "quadrupole_coupling_size_MHz": 257, "highest_NQR_line_MHz": 132}, "Ir2": {"Vzz_1e21_V_per_m2": 9.74, "asymmetry": 0.4, "Vzz_axis": "at 84° to its shortest bond (to Si)", "isotope": "191Ir", "quadrupole_coupling_size_MHz": 192, "highest_NQR_line_MHz": 98.6}, "Si": {"Vzz_1e21_V_per_m2": -3.36, "asymmetry": 0.65}}}, "structure": {"cell": {"a": 7.082, "b": 9.726, "c": 5.598}, "sites": [["Ca", "4e", 0, 0.25, 0.7225], ["Ir", "4c", 0.25, 0.25, 0.25], ["Ir", "8f", 0.2833, 0, 0], ["Si", "8h", 0, 0.0784, 0.1973]], "relaxed_in": "r²SCAN", "starting_structure": "a calculated one, made by putting other elements into a structure from the Materials Project or the Crystallography Open Database and relaxing it with the learned potential PET-OMat"}, "ground_state": {"method": "r²SCAN", "program": "dft", "energy_above_hull_meV_per_atom": 27, "magnetic_order": "none"}, "notes_on_the_results": {"notes": ["By Löwdin's projections in the DFT code, Ir1's d orbitals hold 8.17 electrons, and dxy + dx²−y² − (dxz + dyz)/2 − dz² is −0.03, with z along the axis of Vzz; Ir2's d orbitals hold 8.15 electrons, and dxy + dx²−y² − (dxz + dyz)/2 − dz² is −0.25, with z along the axis of Vzz. These counts move charge from anions to cations, so they compare only between sites with like neighbours, and to about 0.03 electron. A positive imbalance makes Vzz more positive, but uneven p orbitals, which aren't counted, often outweigh it.", "The gradient at Ir1 and Ir2 is less sure than the known error says.", "At Ca and Si, a coarser mesh of k-points may change the gradient by up to a quarter, or by 0.04 × 10²¹ V/m² where it is small."]}, "run_times": {"this_property": ["r²SCAN single point with electric field gradients (12 atoms, 1,152 k-points): 63 s on 4 vCPUs (Intel Xeon).", "r²SCAN single point with electric field gradients on a coarser k-mesh as a check (12 atoms, 576 k-points): 32 s on 4 vCPUs (Intel Xeon).", "r²SCAN single point (12 atoms, 576 k-points): 14 s on 16 vCPUs (AMD EPYC).", "Together these used 10 vCPU-minutes."]}}